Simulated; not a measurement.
{"formula": "Ca4O3F2", "space_group": "C2/m", "property": "refractive index and optical absorption", "method": {"name": "r²SCAN by independent particles, moved to HSE06's gap, without excitons, local fields, phonons or spin–orbit coupling", "program": "dft", "known_error": "In our tests on 54 crystals with direct gaps over 1.2 eV, it missed the refractive index measured below the gap by 3% on average, while Abbe numbers were about a quarter too high, and absorption near the edge was often only half the measured."}, "notes": ["The remaining notes are on the crystal's structure and ground state.", "The gap in r²SCAN is typically 20 to 30% too narrow, by our tests."], "values": {"refractive_index_at_long_wavelengths": 1.66, "electronic_permittivity": 2.77, "refractive_index_at_589_nm": 1.68, "refractive_index_at_589_nm_by_polarisation": {"at 59° from a": 1.67, "at 25° from c": 1.69, "along b": 1.7}, "birefringence_at_long_wavelengths": 0.026, "birefringence_at_589_nm": 0.027, "abbe_number": 45, "onset_of_direct_absorption_at_1_per_μm_eV": 5.73, "onset_above_band_gap_eV": 0.09, "onset_of_direct_absorption_at_10_per_μm_eV": 6.21, "direct_absorption_at_589_nm_per_μm": 0, "efficiency_of_an_ideal_solar_cell_0.5_μm_thick_by_direct_absorption_percent": 0.0}, "structure": {"cell": {"a": 11.384, "b": 3.371, "c": 8.601, "beta": 123.66}, "sites": [["Ca", "4i", 0.23, 0, 0.2945], ["Ca", "4i", 0.4077, 0, 0.108], ["O", "2a", 0, 0, 0], ["O", "4i", 0.1988, 0, 0.8134], ["F", "4i", 0.3668, 0, 0.6199]], "relaxed_in": "r²SCAN", "starting_structure": "a calculated one from the Alexandria database"}, "ground_state": {"method": "r²SCAN", "program": "dft", "energy_above_hull_meV_per_atom": 75, "magnetic_order": "none"}, "notes_on_the_results": {"notes": ["Every transition is moved up by 0.97 eV, which makes the least direct gap 5.64 eV, as in HSE06. That is also its band gap.", "The transition across r²SCAN's least direct gap, at Γ, is weak: its Kane energy 2|p|²/m is 0.83 eV, as a mean over polarisations. The first transition at that point whose mean Kane energy is 1 eV or more lies 0.07 eV higher.", "Some polarisation reaches 1 per μm at 5.67 eV, and at 5.96 eV all of them do, a spread of 0.29 eV. The first polarisation lies along b and the last at 12° from c, 90° apart.", "Up to 13 eV, the mean ε₂, smoothed, has a peak of 4.1 at 11.3 eV.", "The onsets share the error of HSE06's gap. In our tests on crystals other than halides to which it gave 4 to 6 eV, HSE06 missed 14 measured band gaps by 0.4 eV on average, nearly always too narrow, and 28 edges of absorption by as much, either way."]}, "run_times": {"this_property": ["HSE06 single point with band energies (9 atoms, 54 k-points, bands at 5 k-points): 16 s on 16 vCPUs (AMD EPYC).", "r²SCAN single point with independent-particle optics, 2 runs (9 atoms, 120 k-points): 13 s (1 k-point for the optics, 39 empty bands) and 4.7 min (50 empty bands) on 4 vCPUs (AMD EPYC).", "Together these used 24 vCPU-minutes."]}}